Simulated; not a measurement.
{"formula": "Rb2CaV2O7", "space_group": "P2_1/c", "property": "effective masses", "method": {"name": "r²SCAN without spin–orbit coupling or phonons, as the bare bands' conductivity masses, averaged over each edge's carriers at 300 K", "program": "The DFT code and BoltzTraP2 26.3.1"}, "notes": ["A carrier's mass is the harmonic mean over directions.", "The distance to the next band is the least at one k-point, among the states within 0.1 eV of the edge.", "A density-of-states mass gives the effective density of states at 300 K, and can lie under the conductivity mass where a band isn't parabolic.", "Coordinates of k are in the reciprocal axes of the conventional cell.", "The remaining notes are on the crystal's structure and ground state.", "In a chromate or an alkali metal's vanadate, the gap in r²SCAN can be too wide, as four were by 15 to 23% in our tests."], "caution": "Some of these results are doubtful; see the notes after them.", "structure": {"cell": {"a": 10.319, "b": 5.981, "c": 14.979, "beta": 116.28}, "sites": [["Rb", "4e", -0.0049, 0.2201, 0.1256], ["Rb", "4e", 0.4726, 0.2338, 0.3278], ["Ca", "4e", 0.2719, 0.2389, 0.5232], ["V", "4e", 0.1607, 0.7324, 0.1404], ["V", "4e", 0.3294, 0.7291, 0.3784], ["O", "4e", 0.0182, 0.2059, 0.4322], ["O", "4e", 0.1799, 0.6865, 0.7619], ["O", "4e", 0.2281, 0.5591, 0.598], ["O", "4e", 0.2462, 0.0114, 0.6458], ["O", "4e", 0.2942, 0.03, 0.9061], ["O", "4e", 0.3302, 0.5857, 0.9625], ["O", "4e", 0.4839, 0.7328, 0.3653]], "relaxed_in": "r²SCAN", "starting_structure": "a calculated one from the Materials Project"}, "values": {"electron_mass_mₑ": 23, "electron_masses_by_direction_mₑ": {"along b": 18, "at 3° from a": 20, "at 3° from the normal to the ab plane": 36}, "electron_density_of_states_mass_mₑ": 14, "effective_density_of_conduction_states_at_300_K_per_cm3": 1.3e+21, "conduction_bottom_at": "zone-boundary point k = (0, 0, 0.5)", "distance_to_the_next_conduction_band_eV": 0.0, "hole_mass_mₑ": 5.8, "hole_masses_by_direction_mₑ": {"along b": 4.3, "at 5° from a": 4.6, "at 5° from the normal to the ab plane": 15}, "hole_density_of_states_mass_mₑ": 5.3, "effective_density_of_valence_states_at_300_K_per_cm3": 3.1e+20, "valence_top_at": "Γ", "distance_to_the_next_valence_band_eV": 0.0}, "ground_state": {"method": "r²SCAN", "program": "dft", "energy_above_hull_meV_per_atom": 0, "magnetic_order": "none"}, "notes_on_the_results": {"notes": ["Two bands meet at the conduction bottom, to within 5 meV."], "on_the_method": {"known_error": "We have no test on bands as narrow as its electrons' and holes', whose masses depend strongly on the functional, and whose real carriers often hop as small polarons."}}, "run_times": {"this_property": ["r²SCAN single point with band energies, 6 runs (48 atoms, 12 k-points): from 9 s (bands at 1 k-point) to 2.1 min (bands at 320 k-points) on 16 vCPUs (AMD EPYC), summing to 6.1 min.", "BoltzTraP2, band interpolation and Boltzmann transport (48 atoms, 26 bands, 124 irreducible k-points): 6 s on 4 vCPUs (AMD EPYC).", "Together these used 97 vCPU-minutes."]}}